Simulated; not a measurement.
{"layers_of": "Cp", "formula": "C5H5", "series": "Only the coverage changes.", "abbreviations": {"Cp": "cyclopentadienyl, C5H5"}, "face": "CoSi₂(111)", "about": "Part of a network of reactions for the thermal atomic layer deposition of CoSi2 on itself. The slab was cut from the crystal at rev-vdW-DF2's lattice (a = 5.349 Å), and is 10.7 Å thick, with its lowest 50% of atoms held and Si outermost. In rev-vdW-DF2 it had the lowest surface energy of 18 endings of 9 low-index faces that aren't polar, each in its smallest cell, at chemical potentials midway between those of the film's equilibria with its two neighbouring solids. In rev-vdW-DF2's tests of this slab with Cl, CO and an adatom, a finer k-mesh than the energies' moved an energy of adsorption by up to 0.02 eV (1.6%), a wider cell (where the site was the same) by 0.01 eV (1.2%), and more held layers by 0.09 eV (7.5%), where the percentages are of those energies' mean size.", "method": "Plane-wave PAW DFT in our DFT code. rev-vdW-DF2 made the structures and vibrations, from starts that learned potentials proposed, and r²SCAN+rVV10, optB88-vdW and RPBE are single points on those structures. optB88-vdW is close kin to rev-vdW-DF2, so their agreement shows little. RPBE has no dispersion, so it binds large fragments too weakly, to the slab and to each other. A star marks what is adsorbed. Energies are electronic, with no zero-point energy unless they say so. PET-MAD ran with D3 dispersion. The slab is Co48Si96, with its lowest 72 atoms held, in a cell of 1.49 nm² by 30 Å, with a dipole correction. Its k-mesh is 2×2 shifted for structures and 3×3 shifted for energies, which are extrapolated from a Gaussian smearing of 0.2 eV. Each energy had a search for lower electronic states. rev-vdW-DF2's also tested for a magnet, and the other methods have spin only where it found one. Each layer is the lowest that was found with every copy whole and touching the slab, and with no atom of the slab over about 1.8 Å from its site. It has to repeat with the cell, so an order that doesn't fit is missed. Copies may not come within bonding distance, of about 1.25 single bonds, except by metal, Si or B atoms, or as bare P. Nothing here tests a layer against breaking up, or against a compound of the film. The cell holds only a few copies, and some counts can't pack evenly in it. So where the binding jumps, and by how much, depends on the cell as well as on the ligand. ", "known_errors": ["Against 9 binding energies of H, O and small molecules on Ru, Rh and Ir, derived from measurements, the mean absolute error was 0.33 eV (29% of the mean size) in rev-vdW-DF2, 0.49 (43%) in r²SCAN+rVV10, 0.33 (29%) in optB88-vdW and 0.29 (25%) in RPBE. In rev-vdW-DF2, all of them were too strong. RPBE's error is mostly that of NH₃ and two alkanes, which it binds too weakly or not at all. In rev-vdW-DF2, 7 differences between them of over 0.2 eV (0.61 on average) were 25% off, and 100% had the right sign. So rev-vdW-DF2 missed our pass mark (0.2 eV and 25%, with differences under 50% off and 85% right in sign). Trends between faces are barely tested. No measured case had a halogen, a precursor or a large ligand, or was on Mo or a compound.", "Against the 7 densest layers seen in vacuum on Ru and Rh, the mean absolute error was 0.10 of a layer (17% of the mean size) in rev-vdW-DF2, 0.14 (23%) in r²SCAN+rVV10, 0.10 (17%) in optB88-vdW and 0.08 (14%) in RPBE. Ours end where one more molecule binds by under 30 kT, partly at assumed temperatures, and Cl's and Br's were 56% and 31% too dense in rev-vdW-DF2, though slow sticking may limit the measured ones. Against 2 measured falls of binding with coverage on Ru, the mean absolute error was 0.18 eV (41% of the mean size) in rev-vdW-DF2, 0.15 (34%) in r²SCAN+rVV10, 0.18 (40%) in optB88-vdW and 0.07 (16%) in RPBE. So rev-vdW-DF2 met our pass mark (20% in the layers, and 0.2 eV and 50% in the falls). No measured case was of a large ligand, or on Mo or a compound.", "For 42 random fragments and faces, a search twice as long from another seed differed by 0.010 eV a copy on average over 216 counts (4% of their mean change with coverage), and 0.24 at worst, where no atom of the slab had moved by over 0.8 Å. Where one had, it was 0.037 eV a copy on average over 69 counts (11% of their mean change with coverage), and 0.23 at worst.", "In 54 random cases with no spin in the narrower cells, VASP's r²SCAN+rVV10 gave the changes in a copy's mean energy with coverage within 0.011 eV of this program's on average (2.4% of their mean size), and 0.05 eV at worst."], "search": "At each count the learned potential PET-MAD began 80 to 112 relaxations, of ordered and random arrangements and of changes to the lowest. Another learned potential also ranked the lowest, with short anneals. DFT relaxed up to 5 of each count, and a lower one may exist.", "reaction": "5 CH4(g) → (Cp)* + 7.5 H2(g)", "how_to_read": "A further copy's energy is the mean for those added since the row before. Structures have z from the clean slab's highest atom, and leave out H. Distances between copies leave out H.", "clean_face_in_rev-vdW-DF2": {"sides_Å": [[13.1, 0.0], [-6.55, 11.35]], "repeats_of_its_smallest_cell": 12, "work_function_eV": 5.15, "highest_atoms_Å": "Si -2.18 7.56 -1.45; Si 4.37 0.00 -1.45; Si 1.09 1.89 -1.45; Si 1.09 5.67 -1.45; Si 1.09 9.46 -1.45; Si 4.37 3.78 -1.45; Si 4.37 7.56 -1.45; Si 10.92 0.00 -1.45; Si 7.64 1.89 -1.45; Si 7.64 5.67 -1.45; Si -5.46 9.46 -1.45; Si -2.18 3.78 -1.45; Co -1.09 5.67 -0.69; Co -1.09 9.45 -0.69; Co 2.18 0.00 -0.69; Co 2.18 3.78 -0.69; Co 2.18 7.56 -0.69; Co 5.46 1.89 -0.69; Co 5.46 5.67 -0.69; Co 5.46 9.45 -0.69; Co 8.73 0.00 -0.69; Co 8.73 3.78 -0.69; Co -4.37 7.56 -0.69; Co -1.09 1.89 -0.69; Si -3.28 5.67 0.00; Si -3.28 9.45 0.00; Si 0.00 0.00 0.00; Si 0.00 3.78 0.00; Si 0.00 7.56 0.00; Si 3.27 1.89 0.00; Si 3.27 5.67 0.00; Si 3.27 9.45 0.00; Si 6.55 0.00 0.00; Si 6.55 3.78 0.00; Si 6.55 7.56 0.00; Si 9.82 1.89 0.00"}, "layers": [{"copies": 1, "per_nm²": 0.7, "each_further_copy_eV": {"rev-vdW-DF2": 5.36, "r²SCAN+rVV10": 5.84, "optB88-vdW": 5.44, "RPBE": 6.93, "range": "1.57 eV, 27% of their mean size (0.48 eV without RPBE)", "signs": "agree"}, "in_rev-vdW-DF2": {"copies_by_their_bonds": {"C to 1 Co and 1 Si (×2); C to 1 Si": 1}, "bonds_to_the_slab_Å": {"C–Co": "2.11 to 2.32", "C–Si": "1.98 to 2.42"}, "mean_bader_charge_e": -0.67, "work_function_eV": 4.62, "largest_move_of_a_slab_atom_Å": 0.31, "structure_Å": "C 6.09 5.93 1.62; C 4.67 5.68 1.80; C 4.10 6.91 2.38; C 5.06 7.87 2.46; C 6.35 7.37 1.96"}}, {"copies": 2, "per_nm²": 1.3, "each_further_copy_eV": {"rev-vdW-DF2": 5.48, "r²SCAN+rVV10": 6.0, "optB88-vdW": 5.53, "RPBE": 7.1, "range": "1.62 eV, 27% of their mean size (0.52 eV without RPBE)", "signs": "agree"}, "mean_of_all_copies_eV": {"rev-vdW-DF2": 5.42, "r²SCAN+rVV10": 5.92, "optB88-vdW": 5.49, "RPBE": 7.01}, "in_rev-vdW-DF2": {"copies_by_their_bonds": {"C to 1 Co and 1 Si (×2); C to 1 Si": 2}, "bonds_to_the_slab_Å": {"C–Co": "2.10 to 2.30", "C–Si": "1.97 to 2.42"}, "to_the_nearest_other_copy_Å": "3.96", "mean_bader_charge_e": -0.72, "work_function_eV": 4.28, "largest_move_of_a_slab_atom_Å": 0.31, "structure_Å": "C 6.45 0.26 1.95; C 5.33 1.20 1.60; C 5.83 2.56 1.78; C 7.16 2.43 2.38; C 7.52 1.12 2.47; C 8.00 7.58 1.80; C 9.42 7.83 1.60; C 9.68 9.27 1.95; C 8.40 9.77 2.47; C 7.44 8.80 2.39"}}, {"copies": 3, "per_nm²": 2.0, "each_further_copy_eV": {"rev-vdW-DF2": 5.47, "r²SCAN+rVV10": 6.03, "optB88-vdW": 5.52, "RPBE": 7.16, "range": "1.69 eV, 28% of their mean size (0.56 eV without RPBE)", "signs": "agree"}, "mean_of_all_copies_eV": {"rev-vdW-DF2": 5.44, "r²SCAN+rVV10": 5.96, "optB88-vdW": 5.5, "RPBE": 7.06}, "in_rev-vdW-DF2": {"copies_by_their_bonds": {"C to 1 Co and 1 Si (×2); C to 1 Si": 3}, "bonds_to_the_slab_Å": {"C–Co": "2.09 to 2.29", "C–Si": "1.97 to 2.42"}, "to_the_nearest_other_copy_Å": "3.94 to 3.95", "mean_bader_charge_e": -0.77, "work_function_eV": 4.05, "largest_move_of_a_slab_atom_Å": 0.31, "structure_Å": "C 3.14 5.88 1.93; C 2.87 7.32 1.58; C 1.45 7.56 1.78; C 0.90 6.34 2.38; C 1.87 5.38 2.46; C 9.10 8.20 1.78; C 8.17 7.09 1.59; C 6.79 7.58 1.93; C 7.00 8.94 2.46; C 8.32 9.29 2.39; C 6.44 3.56 1.93; C 5.33 2.60 1.59; C 5.84 1.25 1.78; C 7.17 1.39 2.38; C 7.51 2.70 2.46"}}, {"copies": 4, "per_nm²": 2.7, "each_further_copy_eV": {"rev-vdW-DF2": 5.7, "r²SCAN+rVV10": 6.3, "optB88-vdW": 5.69, "RPBE": 7.46, "range": "1.77 eV, 28% of their mean size (0.61 eV without RPBE)", "signs": "agree"}, "mean_of_all_copies_eV": {"rev-vdW-DF2": 5.5, "r²SCAN+rVV10": 6.04, "optB88-vdW": 5.54, "RPBE": 7.16}, "in_rev-vdW-DF2": {"copies_by_their_bonds": {"C to 1 Co; C to 1 Co and 1 Si; C to 1 Si": 2, "C to 1 Co and 1 Si (×2); C to 1 Si": 1, "C to 1 Co and 1 Si; C to 1 Si (×2)": 1}, "bonds_to_the_slab_Å": {"C–Co": "2.09 to 2.28", "C–Si": "1.98 to 2.42"}, "to_the_nearest_other_copy_Å": "3.46 to 3.90", "mean_bader_charge_e": -0.9, "work_function_eV": 3.91, "largest_move_of_a_slab_atom_Å": 0.32, "structure_Å": "C 3.16 5.95 1.97; C 2.94 7.38 1.59; C 1.53 7.68 1.79; C 0.94 6.50 2.43; C 1.88 5.51 2.53; C 9.13 8.19 1.78; C 8.19 7.09 1.60; C 6.82 7.61 1.95; C 7.05 8.96 2.47; C 8.36 9.29 2.39; C 5.68 2.51 1.80; C 5.25 1.14 1.60; C 6.40 0.25 1.98; C 7.41 1.16 2.54; C 7.00 2.46 2.43; C -0.23 2.86 1.72; C -0.87 1.51 1.34; C -2.36 1.62 1.72; C -2.41 2.83 2.59; C -1.24 3.51 2.58"}}, {"copies": 5, "per_nm²": 3.4, "each_further_copy_eV": {"rev-vdW-DF2": 5.86, "r²SCAN+rVV10": 6.7, "optB88-vdW": 5.52, "RPBE": 7.2, "range": "1.68 eV, 27% of their mean size (1.18 eV without RPBE)", "signs": "agree"}, "mean_of_all_copies_eV": {"rev-vdW-DF2": 5.57, "r²SCAN+rVV10": 6.17, "optB88-vdW": 5.54, "RPBE": 7.17}, "in_rev-vdW-DF2": {"copies_by_their_bonds": {"C to 1 Si": 2, "C to 1 Co (×2); C to 1 Si": 2, "C to 1 Si (×3)": 1}, "bonds_to_the_slab_Å": {"C–Co": "2.12 to 2.30", "C–Si": "1.94 to 2.01"}, "to_the_nearest_other_copy_Å": "3.21 to 3.41", "mean_bader_charge_e": -0.85, "work_function_eV": 4.11, "largest_move_of_a_slab_atom_Å": 0.79, "structure_Å": "C 4.45 9.86 2.88; C 3.81 10.53 3.88; C 2.38 10.43 3.68; C 2.14 9.68 2.56; C 3.44 9.28 1.96; C -0.44 2.41 1.92; C -1.39 1.38 1.63; C -2.77 1.92 1.88; C -2.53 3.25 2.45; C -1.20 3.54 2.46; C 5.13 2.41 1.67; C 6.11 1.41 1.96; C 5.40 0.25 2.48; C 4.06 0.47 2.44; C 3.78 1.80 1.89; C -3.83 6.34 1.66; C -4.79 7.56 1.55; C -3.83 8.78 1.66; C -2.71 8.24 2.46; C -2.70 6.89 2.47; C 2.66 4.79 2.81; C 3.48 4.49 3.85; C 4.70 5.27 3.73; C 4.60 6.09 2.65; C 3.30 5.83 1.96"}}, {"copies": 6, "per_nm²": 4.0, "each_further_copy_eV": {"rev-vdW-DF2": 6.81, "r²SCAN+rVV10": 7.36, "optB88-vdW": 6.89, "RPBE": 8.86, "range": "2.05 eV, 27% of their mean size (0.55 eV without RPBE)", "signs": "agree"}, "mean_of_all_copies_eV": {"r²SCAN+rVV10": 6.37, "optB88-vdW": 5.77, "RPBE": 7.45}, "in_rev-vdW-DF2": {"copies_by_their_bonds": {"C to 1 Si": 3, "C to 1 Co; C to 1 Si (×2)": 1, "C to 1 Co; C to 1 Co and 1 Si; C to 1 Si": 1, "C to 1 Co and 1 Si (×4); C to 1 Si": 1}, "bonds_to_the_slab_Å": {"C–Co": "2.05 to 2.29", "C–Si": "1.93 to 2.19"}, "to_the_nearest_other_copy_Å": "3.19 to 3.38", "mean_bader_charge_e": -0.97, "work_function_eV": 4.06, "largest_move_of_a_slab_atom_Å": 0.3, "structure_Å": "C -5.50 9.88 2.50; C -4.85 10.34 3.60; C -5.52 11.54 4.07; C -6.56 11.82 3.24; C -6.62 10.80 2.16; C 3.44 8.54 2.89; C 3.85 9.17 4.03; C 3.49 10.57 3.95; C 2.87 10.80 2.76; C 2.82 9.54 1.99; C 4.19 1.52 2.93; C 4.36 2.42 3.93; C 3.38 3.48 3.78; C 2.62 3.23 2.69; C 3.06 1.95 2.06; C 6.18 6.86 1.84; C 5.34 5.65 1.44; C 6.15 4.41 1.84; C 7.26 4.94 2.65; C 7.29 6.29 2.64; C -2.05 9.44 1.68; C -0.58 9.36 1.60; C -0.20 7.96 2.04; C -1.43 7.40 2.61; C -2.49 8.22 2.38; C -2.71 4.64 1.48; C -1.17 4.51 1.29; C -0.87 2.98 1.35; C -2.13 2.23 1.35; C -3.33 3.23 1.30"}}, {"copies": 7, "per_nm²": 4.7, "each_further_copy_eV": {"rev-vdW-DF2": 6.57, "r²SCAN+rVV10": 7.26, "optB88-vdW": 6.43, "RPBE": 8.62, "range": "2.19 eV, 30% of their mean size (0.83 eV without RPBE)", "signs": "agree"}, "mean_of_all_copies_eV": {"rev-vdW-DF2": 5.89, "r²SCAN+rVV10": 6.5, "optB88-vdW": 5.86, "RPBE": 7.62}, "in_rev-vdW-DF2": {"copies_by_their_bonds": {"C to 1 Si": 4, "C to 1 Co; C to 1 Si (×2)": 1, "C to 1 Co and 1 Si (×4); C to 1 Si": 1, "C to 1 Co and 1 Si (×2); C to 1 Si": 1}, "bonds_to_the_slab_Å": {"C–Co": "2.07 to 2.34", "C–Si": "1.93 to 2.29"}, "to_the_nearest_other_copy_Å": "3.11 to 3.30", "mean_bader_charge_e": -0.92, "work_function_eV": 4.06, "largest_move_of_a_slab_atom_Å": 0.61, "structure_Å": "C 4.10 1.64 1.95; C 3.96 0.34 2.65; C 5.08 -0.41 2.55; C 6.16 0.32 1.85; C 5.58 1.70 1.57; C -3.61 5.31 3.13; C -3.67 6.27 4.10; C -2.91 7.42 3.66; C -2.38 7.17 2.43; C -2.79 5.80 1.99; C 8.65 9.50 1.44; C 7.79 8.22 1.26; C 6.31 8.71 1.34; C 6.28 10.17 1.35; C 7.72 10.74 1.31; C 2.55 4.48 1.59; C 1.90 5.67 2.16; C 0.57 5.45 2.31; C 0.21 4.09 1.90; C 1.51 3.45 1.51; C 9.02 1.80 2.80; C 9.38 1.08 3.90; C 10.82 0.87 3.87; C 11.32 1.45 2.74; C 10.22 2.08 1.98; C 6.54 3.98 3.58; C 5.56 4.28 4.48; C 4.74 5.35 3.95; C 5.22 5.70 2.73; C 6.39 4.85 2.37; C 1.41 9.15 2.46; C 1.43 8.52 3.66; C 2.80 8.47 4.14; C 3.62 9.06 3.23; C 2.80 9.57 2.09"}}, {"copies": 8, "per_nm²": 5.4, "each_further_copy_eV": {"rev-vdW-DF2": 7.42, "r²SCAN+rVV10": 8.24, "optB88-vdW": 7.13, "RPBE": 9.42, "range": "2.29 eV, 28% of their mean size (1.11 eV without RPBE)", "signs": "agree"}, "mean_of_all_copies_eV": {"rev-vdW-DF2": 6.08, "r²SCAN+rVV10": 6.72, "optB88-vdW": 6.02, "RPBE": 7.84}, "in_rev-vdW-DF2": {"copies_by_their_bonds": {"C to 1 Si": 6, "C to 1 Co and 1 Si (×4); C to 1 Si": 1, "C to 1 Co and 1 Si; C to 1 Si (×2)": 1}, "bonds_to_the_slab_Å": {"C–Co": "2.14 to 2.27", "C–Si": "1.93 to 2.10"}, "to_the_nearest_other_copy_Å": "3.03 to 3.19", "mean_bader_charge_e": -0.88, "work_function_eV": 4.08, "largest_move_of_a_slab_atom_Å": 0.6, "structure_Å": "C 0.50 6.78 2.85; C -0.29 6.38 3.89; C -1.60 6.99 3.73; C -1.59 7.76 2.61; C -0.25 7.73 1.99; C 3.70 9.43 1.97; C 2.75 9.09 3.07; C 2.94 9.94 4.11; C 3.98 10.89 3.76; C 4.43 10.60 2.51; C -2.60 4.67 1.46; C -3.25 3.29 1.29; C -2.08 2.28 1.34; C -0.80 3.00 1.32; C -1.09 4.53 1.22; C 3.13 0.80 1.69; C 2.50 -0.54 1.27; C 1.03 -0.47 1.72; C 1.07 0.56 2.79; C 2.24 1.23 2.80; C 8.39 7.65 2.92; C 8.51 8.47 4.01; C 7.19 8.90 4.41; C 6.27 8.37 3.55; C 6.98 7.55 2.52; C 7.84 0.78 2.67; C 7.38 0.98 3.94; C 6.15 0.24 4.11; C 5.87 -0.43 2.96; C 6.93 -0.16 1.96; C 6.62 3.57 2.01; C 7.38 4.43 2.95; C 6.75 4.45 4.16; C 5.56 3.63 4.08; C 5.44 3.15 2.81; C 3.40 5.21 1.96; C 3.83 6.09 3.06; C 3.25 5.68 4.22; C 2.37 4.56 3.94; C 2.41 4.31 2.60"}}, {"copies": 9, "per_nm²": 6.1, "each_further_copy_eV": {"rev-vdW-DF2": 9.13, "r²SCAN+rVV10": 9.97, "optB88-vdW": 8.96, "RPBE": 11.69, "range": "2.73 eV, 27% of their mean size (1.01 eV without RPBE)", "signs": "agree"}, "mean_of_all_copies_eV": {"rev-vdW-DF2": 6.42, "r²SCAN+rVV10": 7.08, "optB88-vdW": 6.34, "RPBE": 8.27}, "in_rev-vdW-DF2": {"copies_by_their_bonds": {"C to 1 Si": 6, "C to 1 Co and 1 Si; H to 1 Co": 2, "C to 1 Co and 1 Si; C to 1 Si": 1}, "bonds_to_the_slab_Å": {"C–Co": "2.16 to 2.24", "C–Si": "1.92 to 2.31", "H–Co": "1.67 to 1.68"}, "to_the_nearest_other_copy_Å": "2.68 to 2.93", "mean_bader_charge_e": -0.6, "work_function_eV": 4.02, "largest_move_of_a_slab_atom_Å": 0.79, "structure_Å": "C 6.19 7.63 1.78; C 7.20 6.90 2.57; C 7.15 7.33 3.86; C 6.20 8.42 3.95; C 5.69 8.67 2.72; C 0.14 3.91 1.93; C 1.22 3.08 2.54; C 1.48 3.54 3.80; C 0.71 4.74 4.04; C -0.05 5.00 2.94; C 5.82 4.18 2.15; C 4.63 3.47 2.71; C 4.80 3.25 4.04; C 6.12 3.70 4.42; C 6.75 4.20 3.33; C -1.38 8.23 2.24; C -2.51 7.32 2.58; C -2.44 6.95 3.89; C -1.31 7.60 4.50; C -0.67 8.35 3.56; C 0.22 11.23 2.05; C 1.51 10.74 2.63; C 1.51 10.93 3.98; C 0.36 11.72 4.34; C -0.36 11.97 3.22; C 12.46 0.64 2.05; C 11.13 0.37 2.66; C 11.29 0.16 4.00; C 12.70 0.20 4.32; C 13.40 0.44 3.18; C -3.96 10.69 1.41; C -4.55 9.67 2.30; C -3.97 9.76 3.53; C -3.04 10.85 3.52; C -3.02 11.41 2.27; C 9.19 3.28 1.50; C 8.56 2.40 2.49; C 9.23 2.53 3.68; C 10.25 3.52 3.53; C 10.24 3.99 2.25; C 1.70 6.66 1.49; C 1.88 7.86 2.20; C 2.97 7.71 3.10; C 3.53 6.47 2.93; C 2.83 5.75 1.87"}}], "denser_layers": "The search stopped once further copies bound over 3.5 eV more weakly than a lone one on PET-MAD. Beyond 8 in the cell further copies bind over 3.5 eV more weakly than a lone one in rev-vdW-DF2, so those rows are forced packings. A real layer may saturate well before that.", "whether_the_methods_agree_on_further_copies": {"margin_eV": 0.05, "on_each_member's_sign": {"agree": 9, "disagree": 0}, "on_each_pair's_order": {"agree": 32, "disagree": 1, "too_close_to_tell": 3}}, "doubts": ["Some of these results are doubtful; see the notes after them."], "notes_on_the_results": {"doubts": ["With 5 in the cell, the slab's top atoms have slid sideways together, by up to 0.4 Å. Whether a thicker slab would do so wasn't tested."]}, "run_times": ["a search for a fragment's layers with the learned potential PET-MAD (244 atoms): 6,794 s on 16 vCPUs (AMD EPYC).", "anneals by molecular dynamics, and relaxations with a learned potential, and not DFT, 9 runs (154 to 234 atoms): 111 to 181 s each on one shared H100.", "relaxations with a learned potential, and not DFT, 9 runs (154 to 234 atoms): 2 to 5 s each on one shared H100.", "rev-vdW-DF2 relaxation of a slab in our DFT code, 39 runs (144 to 234 atoms): 66 to 758 s each on 16 vCPUs (AMD EPYC).", "rev-vdW-DF2 single point on a slab in our DFT code, with a search for lower electronic states, 7 runs (144 to 194 atoms): 41 to 1,158 s each on 16 vCPUs (AMD EPYC).", "r²SCAN+rVV10 single point on a slab in our DFT code, with a search for lower electronic states, 6 runs (144 to 194 atoms): 256 to 473 s each on 16 vCPUs (AMD EPYC).", "optB88-vdW single point on a slab in our DFT code, with a search for lower electronic states, 6 runs (144 to 194 atoms): 76 to 164 s each on 16 vCPUs (AMD EPYC).", "RPBE single point on a slab in our DFT code, with a search for lower electronic states, 6 runs (144 to 194 atoms): 65 to 117 s each on 16 vCPUs (AMD EPYC).", "rev-vdW-DF2 single point on a slab in our DFT code, with a search for lower electronic states, 4 runs (204 to 234 atoms): 369 to 482 s each on 32 vCPUs (AMD EPYC).", "r²SCAN+rVV10 single point on a slab in our DFT code, with a search for lower electronic states, 4 runs (204 to 234 atoms): 197 to 238 s each on 32 vCPUs (AMD EPYC).", "optB88-vdW single point on a slab in our DFT code, with a search for lower electronic states, 4 runs (204 to 234 atoms): 65 to 92 s each on 32 vCPUs (AMD EPYC).", "RPBE single point on a slab in our DFT code, with a search for lower electronic states, 4 runs (204 to 234 atoms): 59 to 75 s each on 32 vCPUs (AMD EPYC)."]}